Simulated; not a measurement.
{"formula": "Ba2(CN2)Br2", "space_group": "C2/m", "property": "effective masses", "method": {"name": "r²SCAN+rVV10 without spin–orbit coupling or phonons, as the bare bands' conductivity masses, averaged over each edge's carriers at 300 K", "program": "The DFT code and BoltzTraP2 26.3.1", "known_error": "We have no test on bands as narrow as its holes', whose masses depend strongly on the functional, and whose real carriers often hop as small polarons, while in our tests the electrons' masses of 12 semiconductors were 8% off HSE06's."}, "notes": ["A carrier's mass is the harmonic mean over directions.", "The distance to the next band is the least at one k-point, among the states within 0.1 eV of the edge.", "Coordinates of k are in the reciprocal axes of the conventional cell.", "The remaining notes are on the crystal's structure and ground state.", "The gap in r²SCAN+rVV10 is typically 20 to 30% too narrow, by our tests."], "caution": "Some of these results are doubtful; see the notes after them.", "structure": {"cell": {"a": 10.373, "b": 4.656, "c": 7.651, "beta": 96.46}, "sites": [["Ba", "4i", 0.3243, 0, 0.2152], ["C", "2a", 0, 0, 0], ["N", "4i", 0.1102, 0, 0.954], ["Br", "4i", 0.3666, 0, 0.6547]], "relaxed_in": "r²SCAN+rVV10", "starting_structure": "a calculated one, made by putting other elements into a structure from the Materials Project or the Crystallography Open Database and relaxing it with the learned potential PET-OMat"}, "values": {"electron_mass_mₑ": 0.55, "electron_masses_by_direction_mₑ": {"along b": 0.45, "at 25° from the normal to the ab plane": 0.53, "at 10° from [10−1]": 0.71}, "electron_density_of_states_mass_mₑ": 0.53, "effective_density_of_conduction_states_at_300_K_per_cm3": 9.8e+18, "conduction_bottom_at": "Γ", "distance_to_the_next_conduction_band_eV": 0.52, "hole_mass_mₑ": 10, "hole_masses_by_direction_mₑ": {"along a": 6.3, "along b": 9.4, "normal to the ab plane": 27}, "hole_density_of_states_mass_mₑ": 19, "effective_density_of_valence_states_at_300_K_per_cm3": 2e+21, "valence_top_at": "near k = (0.92, 0, 0.28)", "distance_to_the_next_valence_band_eV": 0.0}, "ground_state": {"method": "r²SCAN+rVV10", "program": "dft", "energy_above_hull_meV_per_atom": 0, "magnetic_order": "none"}, "notes_on_the_results": {"notes": ["HSE06 puts the valence top at zone-boundary point k = (1, 0, −0.5), so the holes' masses may differ from these."]}, "run_times": {"this_property": ["r²SCAN+rVV10 single point with band energies, 2 runs (7 atoms, 60 k-points): 6 s (bands at 85 k-points) and 6 s (bands at 1 k-point) on 4 vCPUs (AMD EPYC).", "r²SCAN+rVV10 single point with band energies, 4 runs (7 atoms, 60 k-points): from 9 s (bands at 248 k-points) to 20 s (bands at 320 k-points) on 16 vCPUs (Intel Xeon), summing to 56 s.", "BoltzTraP2, band interpolation and Boltzmann transport (7 atoms, 3 bands, 584 irreducible k-points): 6 s on 4 vCPUs (AMD EPYC).", "Together these used 16 vCPU-minutes."]}}